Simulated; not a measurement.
{"formula": "Sr4IrO6", "space_group": "R-3c", "property": "shifts of the vibrations at Γ with pressure", "method": {"name": "harmonic modes at Γ, from force constants by displacements in r²SCAN, in cells with 1% less and more volume, with the shape and atoms relaxed, in the same magnetic order", "program": "The DFT code, with our own scripts for the modes and their slopes", "known_error": "We haven't tested a magnet's slopes against measurement, but in 14 insulators without moments, half of 62 measured slopes, all under 10 cm⁻¹ per GPa, were met within 0.4."}, "notes": ["A Grüneisen parameter is −d ln ν/d ln V, and a slope is that times the frequency over the bulk modulus, both at zero pressure and 0 K.", "In our tests, two codes' Grüneisen parameters differed by up to 0.15 for lines above 170 cm⁻¹, and mostly by up to 0.4 for those from 90 to 150, and none under 90 was compared. For a line near 90 cm⁻¹ that pressure softens fast, they were −5.9 and −4.4.", "Polar modes are taken at their transverse frequencies.", "The magnetic order lowers the symmetry, and so splits some lines. Their means are given.", "The values leave out spin–orbit coupling.", "The remaining notes are on the crystal's structure and ground state.", "The ground state's two gaps alone don't show whether spin–orbit coupling has inverted the bands.", "The magnetic orders were compared without spin–orbit coupling, which is strong on Ir, and can change which is lowest.", "r²SCAN can choose the wrong magnetic order, or give one to a crystal that really has none."], "caution": "The crystal's structure or ground state is in some doubt; see the notes after the results.", "values": {"highest_mode_slope_cm-1_per_GPa": 4.9, "highest_mode_gruneisen_parameter": 0.89, "least_gruneisen_parameter_of_modes_from_50_cm-1": 0.63, "modes": [{"frequency_cm-1": 83, "symmetry": "Eg", "allowed_in": "Raman", "gruneisen_parameter": 0.9, "slope_cm-1_per_GPa": 0.7, "kinetic_energy_and_motion": "Sr 88%"}, {"frequency_cm-1": 106, "symmetry": "Eu", "allowed_in": "infrared", "gruneisen_parameter": 2.4, "slope_cm-1_per_GPa": 2.4, "kinetic_energy_and_motion": "Sr 72%, Ir 23%"}, {"frequency_cm-1": 109, "symmetry": "A1g", "allowed_in": "Raman", "gruneisen_parameter": 2.8, "slope_cm-1_per_GPa": 2.8, "kinetic_energy_and_motion": "Sr 100%"}, {"frequency_cm-1": 114, "symmetry": "A2g", "allowed_in": "neither Raman nor infrared", "gruneisen_parameter": 2.2, "slope_cm-1_per_GPa": 2.4, "kinetic_energy_and_motion": "Sr 97%"}, {"frequency_cm-1": 115, "symmetry": "Eg", "allowed_in": "Raman", "gruneisen_parameter": 2.5, "slope_cm-1_per_GPa": 2.8, "kinetic_energy_and_motion": "Sr 99%"}, {"frequency_cm-1": 120, "symmetry": "A2u", "allowed_in": "infrared", "gruneisen_parameter": 1.9, "slope_cm-1_per_GPa": 2.1, "kinetic_energy_and_motion": "Sr 75%, Ir 21%"}, {"frequency_cm-1": 123, "symmetry": "Eu", "allowed_in": "infrared", "gruneisen_parameter": 1.3, "slope_cm-1_per_GPa": 1.5, "kinetic_energy_and_motion": "Sr 53%, Ir 38%"}, {"frequency_cm-1": 132, "symmetry": "A2u", "allowed_in": "infrared", "gruneisen_parameter": 3.0, "slope_cm-1_per_GPa": 3.7, "kinetic_energy_and_motion": "Sr 90%"}, {"frequency_cm-1": 132, "symmetry": "Eu", "allowed_in": "infrared", "gruneisen_parameter": 1.9, "slope_cm-1_per_GPa": 2.4, "kinetic_energy_and_motion": "Ir 50%, Sr 36%; shifts IrO₆ groups"}, {"frequency_cm-1": 145, "symmetry": "A1u", "allowed_in": "neither Raman nor infrared", "gruneisen_parameter": 0.8, "slope_cm-1_per_GPa": 1.1, "kinetic_energy_and_motion": "Ir 49%, Sr 43%"}, {"frequency_cm-1": 154, "symmetry": "Eg", "allowed_in": "Raman", "gruneisen_parameter": 2.2, "slope_cm-1_per_GPa": 3.2, "kinetic_energy_and_motion": "Sr 98%"}, {"frequency_cm-1": 157, "symmetry": "A2g", "allowed_in": "neither Raman nor infrared", "gruneisen_parameter": 1.4, "slope_cm-1_per_GPa": 2.1, "kinetic_energy_and_motion": "Sr 96%"}, {"frequency_cm-1": 158, "symmetry": "A1u", "allowed_in": "neither Raman nor infrared", "gruneisen_parameter": 2.5, "slope_cm-1_per_GPa": 3.8, "kinetic_energy_and_motion": "Sr 56%, Ir 35%"}, {"frequency_cm-1": 168, "symmetry": "Eu", "allowed_in": "infrared", "gruneisen_parameter": 1.5, "slope_cm-1_per_GPa": 2.4, "kinetic_energy_and_motion": "Sr 93%"}, {"frequency_cm-1": 181, "symmetry": "Eu", "allowed_in": "infrared", "gruneisen_parameter": 1.85, "slope_cm-1_per_GPa": 3.2, "kinetic_energy_and_motion": "Sr 85%"}, {"frequency_cm-1": 182, "symmetry": "Eg", "allowed_in": "Raman", "gruneisen_parameter": 1.54, "slope_cm-1_per_GPa": 2.7, "kinetic_energy_and_motion": "Sr 97%"}, {"frequency_cm-1": 192, "symmetry": "A2g", "allowed_in": "neither Raman nor infrared", "gruneisen_parameter": 2.72, "slope_cm-1_per_GPa": 5.0, "kinetic_energy_and_motion": "O 96%; turns IrO₆ groups"}, {"frequency_cm-1": 213, "symmetry": "A2g", "allowed_in": "neither Raman nor infrared", "gruneisen_parameter": 1.09, "slope_cm-1_per_GPa": 2.2, "kinetic_energy_and_motion": "Sr 93%"}, {"frequency_cm-1": 224, "symmetry": "A1g", "allowed_in": "Raman", "gruneisen_parameter": 2.6, "slope_cm-1_per_GPa": 5.5, "kinetic_energy_and_motion": "O 100%; turns IrO₆ groups"}, {"frequency_cm-1": 225, "symmetry": "A2u", "allowed_in": "infrared", "gruneisen_parameter": 1.2, "slope_cm-1_per_GPa": 2.5, "kinetic_energy_and_motion": "Sr 69%, Ir 21%"}, {"frequency_cm-1": 251, "symmetry": "Eg", "allowed_in": "Raman", "gruneisen_parameter": 1.71, "slope_cm-1_per_GPa": 4.1, "kinetic_energy_and_motion": "O 98%; turns IrO₆ groups"}, {"frequency_cm-1": 264, "symmetry": "A2u", "allowed_in": "infrared", "gruneisen_parameter": 1.48, "slope_cm-1_per_GPa": 3.7, "kinetic_energy_and_motion": "O 97%; bends IrO₆ groups"}, {"frequency_cm-1": 289, "symmetry": "Eg", "allowed_in": "Raman", "gruneisen_parameter": 1.59, "slope_cm-1_per_GPa": 4.3, "kinetic_energy_and_motion": "O 90%; turns IrO₆ groups"}, {"frequency_cm-1": 300, "symmetry": "Eu", "allowed_in": "infrared", "gruneisen_parameter": 0.98, "slope_cm-1_per_GPa": 2.8, "kinetic_energy_and_motion": "O 85%; bends IrO₆ groups"}, {"frequency_cm-1": 305, "symmetry": "A1u", "allowed_in": "neither Raman nor infrared", "gruneisen_parameter": 1.22, "slope_cm-1_per_GPa": 3.5, "kinetic_energy_and_motion": "O 98%; bends IrO₆ groups"}, {"frequency_cm-1": 329, "symmetry": "Eu", "allowed_in": "infrared", "gruneisen_parameter": 1.07, "slope_cm-1_per_GPa": 3.3, "kinetic_energy_and_motion": "O 92%; bends IrO₆ groups"}, {"frequency_cm-1": 348, "symmetry": "Eg", "allowed_in": "Raman", "gruneisen_parameter": 1.3, "slope_cm-1_per_GPa": 4.3, "kinetic_energy_and_motion": "O 97%; bends IrO₆ groups"}, {"frequency_cm-1": 374, "symmetry": "Eg", "allowed_in": "Raman", "gruneisen_parameter": 1.09, "slope_cm-1_per_GPa": 3.8, "kinetic_energy_and_motion": "O 99%; bends IrO₆ groups"}, {"frequency_cm-1": 378, "symmetry": "Eu", "allowed_in": "infrared", "gruneisen_parameter": 1.3, "slope_cm-1_per_GPa": 4.7, "kinetic_energy_and_motion": "O 98%; bends IrO₆ groups"}, {"frequency_cm-1": 380, "symmetry": "A2g", "allowed_in": "neither Raman nor infrared", "gruneisen_parameter": 1.16, "slope_cm-1_per_GPa": 4.2, "kinetic_energy_and_motion": "O 90%; bends IrO₆ groups"}, {"frequency_cm-1": 390, "symmetry": "A2u", "allowed_in": "infrared", "gruneisen_parameter": 1.16, "slope_cm-1_per_GPa": 4.3, "kinetic_energy_and_motion": "O 84%; bends IrO₆ groups"}, {"frequency_cm-1": 409, "symmetry": "Eu", "allowed_in": "infrared", "gruneisen_parameter": 1.18, "slope_cm-1_per_GPa": 4.6, "kinetic_energy_and_motion": "O 98%; bends IrO₆ groups"}, {"frequency_cm-1": 436, "symmetry": "A2u", "allowed_in": "infrared", "gruneisen_parameter": 1.38, "slope_cm-1_per_GPa": 5.7, "kinetic_energy_and_motion": "O 87%; stretches Ir–O antisymmetrically"}, {"frequency_cm-1": 438, "symmetry": "A1g", "allowed_in": "Raman", "gruneisen_parameter": 0.99, "slope_cm-1_per_GPa": 4.1, "kinetic_energy_and_motion": "O 100%; bends IrO₆ groups"}, {"frequency_cm-1": 444, "symmetry": "Eu", "allowed_in": "infrared", "gruneisen_parameter": 1.25, "slope_cm-1_per_GPa": 5.2, "kinetic_energy_and_motion": "O 84%; stretches Ir–O antisymmetrically"}, {"frequency_cm-1": 453, "symmetry": "A1u", "allowed_in": "neither Raman nor infrared", "gruneisen_parameter": 0.95, "slope_cm-1_per_GPa": 4.1, "kinetic_energy_and_motion": "O 86%; bends IrO₆ groups"}, {"frequency_cm-1": 470, "symmetry": "Eg", "allowed_in": "Raman", "gruneisen_parameter": 1.08, "slope_cm-1_per_GPa": 4.8, "kinetic_energy_and_motion": "O 100%; stretches Ir–O antisymmetrically"}, {"frequency_cm-1": 492, "symmetry": "A1u", "allowed_in": "neither Raman nor infrared", "gruneisen_parameter": 1.22, "slope_cm-1_per_GPa": 5.7, "kinetic_energy_and_motion": "O 98%; stretches Ir–O antisymmetrically"}, {"frequency_cm-1": 507, "symmetry": "Eu", "allowed_in": "infrared", "gruneisen_parameter": 1.15, "slope_cm-1_per_GPa": 5.5, "kinetic_energy_and_motion": "O 90%; stretches Ir–O antisymmetrically"}, {"frequency_cm-1": 510, "symmetry": "A2g", "allowed_in": "neither Raman nor infrared", "gruneisen_parameter": 0.63, "slope_cm-1_per_GPa": 3.0, "kinetic_energy_and_motion": "O 100%; stretches Ir–O symmetrically"}, {"frequency_cm-1": 514, "symmetry": "Eg", "allowed_in": "Raman", "gruneisen_parameter": 1.02, "slope_cm-1_per_GPa": 5.0, "kinetic_energy_and_motion": "O 98%; stretches Ir–O antisymmetrically"}, {"frequency_cm-1": 583, "symmetry": "A1g", "allowed_in": "Raman", "gruneisen_parameter": 0.89, "slope_cm-1_per_GPa": 4.9, "kinetic_energy_and_motion": "O 100%; stretches Ir–O symmetrically"}], "bulk_modulus_GPa": 106, "percent_change_of_axes_for_1_percent_of_volume": {"a": 0.37, "c": 0.25}}, "structure": {"cell": {"a": 9.759, "c": 11.85}, "sites": [["Sr", "6a", 0, 0, 0.25], ["Sr", "18e", 0.3659, 0, 0.25], ["Ir", "6b", 0, 0, 0], ["O", "36f", 0.0269, 0.1846, 0.4008]], "relaxed_in": "r²SCAN", "starting_structure": "a measured one from the Crystallography Open Database"}, "ground_state": {"method": "r²SCAN", "program": "dft", "energy_above_hull_meV_per_atom": 0, "magnetic_order": "ferromagnetic", "kind_of_order_is_decided_in_this_method": false}, "notes_on_the_results": {"notes": ["A separate calculation of its harmonic spectrum, by frozen waves, found no imaginary mode at its own wavevectors.", "The remaining notes are on the crystal's structure and ground state.", "The magnetic order is undecided, since the lowest states are too close to rank with confidence.", "The gap depends on the order: in r²SCAN and on the same k-points, another state, with opposed spins and no net moment, has a gap that is 0.13 eV wider.", "A distortion to a lower symmetry strains the crystal by up to 0.9% and shifts atoms by up to 0.04 Å, which is averaged out in the structure that is given.", "Without a U, the gap in r²SCAN of a compound with moments on an open d shell can be several times too narrow."]}, "run_times": {"this_property": ["r²SCAN relaxation in a fixed cell, 7 runs (22 atoms, 128 k-points, spin-polarised): from 22 s (1 step) to 66 s (5 steps) on 16 vCPUs (AMD EPYC), summing to 5.2 min.", "r²SCAN finite-difference Γ-point phonons with their ground state, 3 runs (22 atoms, 128 k-points, spin-polarised): 34 to 36 min each on 16 vCPUs (AMD EPYC), summing to 1.8 h.", "Together these used 29 vCPU-hours."]}}